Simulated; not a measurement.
{"formula": "Ag3SBr", "space_group": "Cmcm", "property": "Bader charges", "method": {"name": "r²SCAN, with Bader's analysis of the density", "program": "our DFT code", "known_error": "In our tests on over 100 crystals, our DFT code's and VASP's mean charges of an element differed by 0.01 e in the median, and by about 0.3 e at most, in perchlorates, where our DFT code's match a calculation with all the electrons."}, "notes": ["A Bader charge is not an oxidation state: in a salt it's usually smaller, and in an alloy it also counts how the atoms share the space.", "Our own script averages the atoms' charges, and gives any maximum of the density on a bond between two like atoms of a non-metal or metalloid to those atoms.", "The remaining notes are on the crystal's structure and ground state.", "r²SCAN puts Cu's and Ag's filled d levels too high, so such a compound's gap is typically 0.6 to 1.1 eV too narrow, and can close."], "caution": "The crystal's structure or ground state is in some doubt; see the notes after the results.", "structure": {"cell": {"a": 9.629, "b": 9.574, "c": 9.78}, "sites": [["Ag", "8e", 0.1718, 0, 0], ["Ag", "8f", 0, 0.2945, -0.048], ["Ag", "8g", 0.2201, 0.2828, 0.25], ["S", "8d", 0.25, 0.25, 0], ["Br", "4c", 0, 0.4925, 0.25], ["Br", "4c", 0, 1.0099, 0.25]], "relaxed_in": "r²SCAN", "starting_structure": "a calculated one from the Materials Project"}, "values": {"mean_charges_e": {"Ag": 0.45, "S": -0.77, "Br": -0.58}, "mean_basin_volumes_Å3": {"Ag": 20.9, "S": 19.7, "Br": 30.1}}, "ground_state": {"method": "r²SCAN", "program": "our DFT code", "energy_above_hull_meV_per_atom": 33, "magnetic_order": "none"}, "notes_on_the_results": {"notes": ["The remaining notes are on the crystal's structure and ground state.", "The crystal's relaxation moved far from the starting structure.", "Another structure of this formula, one from the Materials Project in space group Fmm2, lies 17 meV per atom below the crystal."]}, "run_times": {"this_property": ["Our DFT code, r²SCAN single point with Bader charges (20 atoms, 108 k-points): 15 s on 16 vCPUs (AMD EPYC)."]}}